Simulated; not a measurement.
{"formula": "C2H6N6", "space_group": "P2_1/c", "property": "effective masses", "method": {"name": "r²SCAN+rVV10 without spin–orbit coupling or phonons, as the bare bands' conductivity masses, averaged over each edge's carriers at 300 K", "program": "The DFT code and BoltzTraP2 26.3.1"}, "notes": ["A carrier's mass is the harmonic mean over directions.", "The distance to the next band is the least at one k-point, among the states within 0.1 eV of the edge.", "Coordinates of k are in the reciprocal axes of the conventional cell.", "The remaining notes are on the crystal's structure and ground state.", "In a crystal of molecules, the gap in r²SCAN+rVV10 was typically 35 to 45% narrower than by G₀W₀ in our tests."], "caution": "The crystal's structure or ground state is in some doubt; see the notes after the results.", "structure": {"cell": {"a": 3.567, "b": 12.987, "c": 9.886, "beta": 95.29}, "sites": [["C", "4e", -0.0357, 0.0774, 0.1292], ["C", "4e", 0.3006, 0.7115, 0.238], ["H", "4e", 0.1142, 0.1356, 0.0755], ["H", "4e", 0.1725, 0.0094, 0.6361], ["H", "4e", 0.2042, 0.0614, 0.4065], ["H", "4e", 0.1476, 0.0117, 0.1528], ["H", "4e", 0.2806, 0.5519, 0.4364], ["H", "4e", 0.3735, 0.7375, 0.0232], ["N", "4e", 0.079, 0.5645, 0.1198], ["N", "4e", 0.1443, 0.6183, 0.2432], ["N", "4e", 0.385, 0.7259, 0.8442], ["N", "4e", 0.4002, 0.7411, 0.6257], ["N", "4e", 0.4544, 0.148, 0.8369], ["N", "4e", 0.4665, 0.1405, 0.708]], "relaxed_in": "r²SCAN+rVV10", "starting_structure": "a measured one from the Crystallography Open Database"}, "values": {"electron_mass_mₑ": 18, "electron_masses_by_direction_mₑ": {"at 2° from [10−1]": 12, "at 21° from the normal to the bc plane": 19, "along b": 34}, "electron_density_of_states_mass_mₑ": 18, "effective_density_of_conduction_states_at_300_K_per_cm3": 1.9e+21, "conduction_bottom_at": "zone-boundary point k = (0.5, 0.5, 0)", "distance_to_the_next_conduction_band_eV": 0.0, "hole_mass_mₑ": 10, "hole_masses_by_direction_mₑ": {"normal to the ab plane": 5.0, "along b": 14, "along a": 42}, "hole_density_of_states_mass_mₑ": 15, "effective_density_of_valence_states_at_300_K_per_cm3": 1.5e+21, "valence_top_at": "near k = (0.2, 0, 0.13)", "distance_to_the_next_valence_band_eV": 0.0}, "ground_state": {"method": "r²SCAN+rVV10", "program": "dft", "energy_above_hull_meV_per_atom": 285, "magnetic_order": "none"}, "notes_on_the_results": {"notes": ["Two bands meet at the conduction bottom, to within 5 meV.", "The remaining notes are on the crystal's structure and ground state.", "Its volume ends 7% smaller and its cell's a ends 8% shorter than in the measured structure from which it began. The calculation leaves out thermal and zero-point expansion."], "on_the_method": {"known_error": "We have no test on crystals of molecules or on bands as narrow as its electrons' and holes', whose masses depend strongly on the functional, and whose real carriers often hop as small polarons."}}, "run_times": {"this_property": ["r²SCAN+rVV10 single point with band energies, 6 runs (56 atoms, 20 k-points): from 8 s (bands at 47 k-points) to 66 s (bands at 320 k-points) on 16 vCPUs, summing to 2.9 min.", "BoltzTraP2, band interpolation and Boltzmann transport (56 atoms, 8 bands, 528 irreducible k-points): 6 s on 4 vCPUs (AMD EPYC).", "Together these used 46 vCPU-minutes."]}}